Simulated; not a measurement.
{"formula": "Sc6CoGa2", "space_group": "P-62m", "property": "orbital make-up of the electronic states", "method": {"name": "r²SCAN, with Löwdin's projections of the states", "program": "our DFT code", "known_error": "In our tests on 61 crystals, our DFT code and VASP agreed within 0.05 eV on a centre and 1 point on a share nine times in ten, but another choice of orbitals often changes a share by 10 to 60% of itself, and typically moves a centre by 0.1 eV, or by 0.3 for an early metal's d and 0.7 for a metal's p."}, "notes": ["Our DFT code projects the states on free atoms' orbitals, made orthogonal by Löwdin's method, and our own script averages over energy, so counts and shares are approximate.", "A shell's centre is the mean energy of the middle 80% of its filled states, over all its element's atoms, and its marks are the means around their 10% and 90% points. Its count includes its share of the bonds, so a formally empty shell has one too.", "Energies are from the Fermi level, and states are counted down to −12 eV, or −17 for Sc 3d, Ga 4s and Ga 4p. A shell may have gaps between its marks, so its centre is a mean and needn't be a level. Weight in a distant band can pull a mark far out, and the centre too.", "Densities of states are of both spins, and are converged to about 5%, except beside narrow peaks and in dips. Those at the Fermi level are averaged over about 0.1 eV, so beside a steep edge they take in its tail.", "The rest of the states lies in shells that aren't named, such as most elements' outer s, or in no orbital, as between the atoms. Most metals' empty p shells aren't projected on, so their neighbours' counts and shares take in part of that weight.", "The d shell of Sc is wide enough to take in part of the neighbours' states, so its weight in the filled states and at the Fermi level can be too high.", "The remaining notes are on the crystal's structure and ground state.", "r²SCAN puts the magnetic metals Cr, Fe and Co too low in energy beside many of their compounds, so one that has been made can seem unstable, most of all where that element is among its competing phases.", "r²SCAN can give a metal moments that are too large, or that the real one lacks, and can choose the wrong order."], "values": {"filled_shells": {"Sc 3d": {"electrons_per_atom": 1.8, "centre_eV": -1.26, "lower_mark_eV": -3.4, "upper_mark_eV": -0.2}, "Co 3d": {"electrons_per_atom": 7.9, "centre_eV": -1.84, "lower_mark_eV": -2.6, "upper_mark_eV": -1.0}, "Ga 4s": {"electrons_per_atom": 1.3, "centre_eV": -6.2, "lower_mark_eV": -7.4, "upper_mark_eV": -3.4}, "Ga 4p": {"electrons_per_atom": 2.8, "centre_eV": -1.78, "lower_mark_eV": -4.0, "upper_mark_eV": -0.6}}, "states_at_the_fermi_level_per_eV_per_atom": 0.54, "mean_states_per_eV_per_atom_in_ranges_from_the_fermi_level": {"−1.5 to 0 eV": 1.01, "−0.3 to 0 eV": 0.93, "0 to 0.3 eV": 0.64, "0 to 1.5 eV": 0.94}, "shares_at_the_fermi_level_percent": {"Sc 3d": 74, "Ga 4p": 11, "Co 3d": 4, "Ga 4s": 1, "the rest": 11}, "states_at_the_fermi_level_per_eV_per_atom_of_its_element": {"Sc 3d": 0.6, "Co 3d": 0.19, "Ga 4s": 0.016, "Ga 4p": 0.26}}, "structure": {"cell": {"a": 7.861, "c": 3.426}, "sites": [["Sc", "3f", 0.3974, 0, 0], ["Sc", "3g", 0.7514, 0, 0.5], ["Co", "1a", 0, 0, 0], ["Ga", "2d", "1/3", "2/3", 0.5]], "relaxed_in": "r²SCAN", "starting_structure": "a calculated one from the Alexandria database"}, "ground_state": {"method": "r²SCAN", "program": "our DFT code", "energy_above_hull_meV_per_atom": 53, "magnetic_order": "ferromagnetic"}, "notes_on_the_results": {"notes": ["Within 1.5 eV of the Fermi level the density of states, per eV and atom and averaged over about 0.1 eV, is highest (1.31) at +0.70 eV. Within 1.5 eV of the Fermi level it is lowest (0.53) at +0.05 eV."]}, "run_times": {"this_property": ["Our DFT code, r²SCAN single point with density of states (9 atoms, 250 k-points, 1,900-point k-mesh for the density of states, spin-polarised): 61 s on 16 vCPUs (AMD EPYC)."]}}